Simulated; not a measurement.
{"formula": "K3CoO2", "space_group": "Pnma", "property": "magnetic ground state among collinear orders", "method": {"name": "r²SCAN", "program": "dft", "known_error": "On insulators without a U in our tests, it told rightly whether a magnet has a net moment or is an antiferromagnet in 124 of 135, missed measured ordered moments by 0.4 μB on average, and gave an order to 9 of 22 that really have none. Its competing phases and elements may have used one too. Put on one zero, their energies agreed within 0.13 meV per atom in nine of ten, but about one magnetic run in fifty ended in another state."}, "notes": ["The moments are spins alone, and a site's is that within a sphere whose radius is about 0.4 of its atom's shortest bond.", "A label such as O1 counts that element's sites, in the structure's order."], "caution": "Some of these results are doubtful; see the notes after them.", "structure": {"cell": {"a": 11.833, "b": 7.258, "c": 5.971}, "sites": [["K", "4c", 0.0964, 0.25, 0.2206], ["K", "8d", 0.1385, 0.0002, 0.6692], ["Co", "4c", 0.3815, 0.25, 0.6808], ["O", "4c", 0.2826, 0.25, 0.463], ["O", "4c", 0.4732, 0.25, 0.9096]], "relaxed_in": "r²SCAN", "starting_structure": "a calculated one from the Materials Project"}, "values": {"magnetic_order": "antiferromagnetic", "kind_of_order_is_decided_in_this_method": true, "net_moment_μB_per_formula_unit": 0.0, "site_moments_μB": {"Co": [1.67, -1.67], "O1": [0.13, -0.13], "O2": [0.14, -0.14]}, "list_of_orders": [{"order": "the ground state's order (spins opposed in all of the Co–Co pairs at 5.07 Å, none at 5.64 Å and 2/3 at 5.97 Å)", "energy_meV_per_magnetic_atom": -3.1}, {"order": "spins opposed in all of the Co–Co pairs at 5.07 Å, half at 5.64 Å and half at 5.97 Å", "energy_meV_per_magnetic_atom": -2.8}, {"order": "spins opposed in all of the Co–Co pairs at 5.07 Å, all at 5.64 Å and 1/3 at 5.97 Å", "energy_meV_per_magnetic_atom": -2.7}, {"order": "spins opposed in half of the Co–Co pairs at 5.07 Å, half at 5.64 Å and half at 5.97 Å", "energy_meV_per_magnetic_atom": -2.0}, {"order": "parallel spins", "energy_meV_per_magnetic_atom": 0}]}, "ground_state": {"method": "r²SCAN", "program": "dft", "energy_above_hull_meV_per_atom": 0}, "notes_on_the_results": {"notes": ["By their coarse meshes of k-points, the list's energies can be several meV off.", "Spins are opposed in all of the Co–Co pairs at 5.07 Å and in none at 5.64 Å. The spins form (100) layers 2.8 to 3.1 Å apart, two up and two down.", "This is the lowest state found from 14 collinear starts. The list's distances and energies, per Co, are from rougher runs with fewer k-points, on the structure relaxed from parallel spins. With the full k-points, and relaxed only where that promised a gain, this state lies 3.1 meV per Co below parallel spins. Relaxing this order promised next to no gain, so its structure is the one to which the parallel start relaxed. The list leaves out further states, from −2.0 up.", "Without a U, the gap in r²SCAN of a compound with moments on an open d shell can be several times too narrow."]}}